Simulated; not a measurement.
{"formula": "SrNiGe2Si", "space_group": "I4mm", "property": "plasma frequency and Fermi velocity", "method": {"name": "r²SCAN", "program": "The DFT code and BoltzTraP2 26.3.1", "known_error": "In our tests on 28 metals, its plasma frequencies missed the measured ones by 13% in the median and were mostly too high, most of all in the magnets Fe and FeSn, at 1.7 and 2.6 times the measured."}, "notes": ["BoltzTraP2 interpolated the bands from 528 irreducible k-points. The sums over the Fermi surface are at 300 K, without spin–orbit coupling. The plasma frequency is Drude's, unscreened. All electrons are taken to have one mean free path λ, which isn't calculated. Correlations that make electrons heavier are left out."], "values": {"plasma_frequency_eV": 4.96, "rms_fermi_velocity_1e5_m_per_s": 7.24, "resistivity_times_mean_free_path_1e-16_ohm_m2": 15.3, "lowest_plasma_frequency_eV": 4.3, "highest_plasma_frequency_eV": 5.26, "resistivity_times_mean_free_path_along_best_axis_1e-16_ohm_m2": 14.1, "resistivity_times_mean_free_path_along_worst_axis_1e-16_ohm_m2": 18.6}, "structure": {"cell": {"a": 4.323, "c": 9.809}, "sites": [["Sr", "2a", 0, 0, 0], ["Ni", "2a", 0, 0, 0.3577], ["Ge", "4b", 0, 0.5, 0.2484], ["Si", "2a", 0, 0, 0.5909]], "relaxed_in": "r²SCAN", "starting_structure": "a calculated one from the Open Quantum Materials Database"}, "ground_state": {"method": "r²SCAN", "program": "dft", "energy_above_hull_meV_per_atom": 90, "magnetic_order": "none"}, "notes_on_the_results": {"notes": ["The plasma frequency is 5.26 eV in the ab plane and 4.30 along c, with a root mean square of 4.96. On their own k-mesh, these sums have 0.33 states per eV and atom at the Fermi level.", "The resistivity times λ is 14.1 × 10⁻¹⁶ Ω m² in the ab plane and 18.6 along c, with a harmonic mean of 15.3."]}, "run_times": {"this_property": ["r²SCAN single point with band energies, 4 runs (5 atoms, 512 k-points): from 12 s (bands at 89 k-points) to 24 s (bands at 320 k-points) on 4 vCPUs (AMD EPYC), summing to 77 s.", "r²SCAN single point with band energies (5 atoms, 512 k-points, bands at 528 k-points): 9 s on 16 vCPUs (AMD EPYC).", "BoltzTraP2, band interpolation and Boltzmann transport, 3 runs (5 atoms, 3 bands): from 7 s (89 irreducible k-points) to 9 s (528 irreducible k-points) on 4 vCPUs (AMD EPYC), summing to 25 s.", "Together these used 9.2 vCPU-minutes."]}}